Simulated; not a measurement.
{"formula": "BaIn2ZrF8", "space_group": "P2/m", "property": "dielectric response", "method": {"name": "r²SCAN perturbation theory, at 0 K", "program": "dft"}, "notes": ["The indices and the reflectance, at normal incidence, hold well below the gap and above the vibrations, and the polarisability is by Clausius and Mossotti's relation. A single permittivity is a mean over directions, and the single index and the reflectance follow from the mean electronic permittivity. The principal indices are listed lowest first, and the birefringence is their spread.", "Tensors have x along a and y in the plane of a and b, and a Born tensor is that of the atom at its site's listed position, with a row for each direction of the field. An element's sites are numbered in the structure's order.", "The listed frequencies are harmonic, at Γ and transverse, with each degenerate set given once, and a negative one is imaginary. Stability away from Γ wasn't calculated.", "The remaining notes are on the crystal's structure and ground state.", "The gap of a halide in r²SCAN is typically 25 to 35% too narrow, by our tests."], "caution": "Some of these results are doubtful; see the notes after them.", "values": {"static_permittivity": null, "electronic_permittivity": 2.98, "ionic_permittivity": null, "refractive_index": 1.73, "principal_refractive_indices": [1.677, 1.736, 1.762], "birefringence": 0.085, "reflectance_below_the_gap": 0.071, "electronic_polarisability_Å3_per_formula_unit": 21.4, "static_permittivity_tensor": null, "electronic_permittivity_tensor": [[2.97, 0, 0.08], [0, 3.1, 0], [0.08, 0, 2.86]], "born_charges_e": [{"site": "Ba", "mean": 2.74, "tensor": [[2.73, 0, 0.15], [0, 2.88, 0], [0.12, 0, 2.6]]}, {"site": "In", "mean": 1.79, "tensor": [[1.01, 0, -0.28], [0, 2.09, 0], [-0.33, 0, 2.27]]}, {"site": "Zr", "mean": 5.09, "tensor": [[4.92, 0, 0.42], [0, 5.07, 0], [0.68, 0, 5.3]]}, {"site": "F1", "mean": -1.47, "tensor": [[-0.94, 0, -0.06], [0, -1.87, 0], [0, 0, -1.61]]}, {"site": "F2", "mean": -1.43, "tensor": [[-1.63, 0, -0.7], [0, -1.01, 0], [-0.71, 0, -1.64]]}, {"site": "F3", "mean": -1.4, "tensor": [[-1.13, 0.17, 0.38], [0.19, -1.59, -0.45], [0.32, -0.57, -1.49]]}], "infrared_active_frequencies_cm-1": [-110, 27, 41, 52, 58, 88, 107, 115, 144, 161, 172, 180, 231, 239, 267, 398, 473, 482], "permittivity_that_each_adds": null, "other_optical_frequencies_cm-1": [-44, 40, 90, 108, 118, 119, 167, 174, 213, 214, 297, 306, 409, 448, 550], "highest_polar_longitudinal_frequency_cm-1": 557}, "structure": {"cell": {"a": 4.401, "b": 7.918, "c": 6.483, "beta": 93.52}, "sites": [["Ba", "1a", 0, 0, 0], ["In", "2l", 0.5, 0.2493, 0.5], ["Zr", "1b", 0, 0.5, 0], ["F", "2m", 0.4981, 0, 0.2471], ["F", "2n", 0.389, 0.5, 0.1775], ["F", "4o", 0.101, 0.3014, 0.8141]], "relaxed_in": "r²SCAN", "starting_structure": "a calculated one from the Alexandria database"}, "ground_state": {"method": "r²SCAN", "program": "dft", "energy_above_hull_meV_per_atom": 141, "magnetic_order": "none"}, "notes_on_the_results": {"notes": ["The static permittivity is too unsure to count as a result. A vibration at Γ is imaginary, at 110i cm⁻¹, so in r²SCAN the crystal would distort, unless zero-point motion or heat holds it. The ions' response holds only at a minimum. Moving the atoms along the vibration at 110i cm⁻¹ would lower the space group to Pm. From the electrons and the real vibrations alone, the static permittivity would be 63.2 along b, and from 12.1 to 34.6 in the plane of a and c, with a mean of 36.6. That leaves out a polar vibration that came out imaginary or at zero, so a real crystal's value may be far higher for a field along that vibration's dipole.", "The lowest optical vibration's kinetic energy is 80% F and 19% Zr, and the highest one's 100% F.", "By site, the lowest vibration's kinetic energy is 65% F2, 19% Zr and 13% F3.", "The structure's symmetry forbids piezoelectricity."], "on_the_method": {"known_error": "In our tests against measurements, in r²SCAN, electronic permittivities under 5, in transition metals' compounds, were typically 10% off (4 crystals)."}}, "run_times": {"this_property": ["r²SCAN DFPT Γ-point phonons, permittivity and Born charges with their ground state (12 atoms, 72 k-points, further k-points of its own for the field's response): 73 s on 16 vCPUs (Intel Xeon)."]}}